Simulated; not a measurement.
{"formula": "Ca5In2As", "space_group": "I4/mcm", "property": "relaxed structure and formation energy", "method": {"name": "r²SCAN", "program": "dft", "known_error": "On alloys and other crystals with few anions or none in our tests, it missed measured formation enthalpies by 0.05 eV per atom and volumes by 1.5% on average. Its competing phases and elements may have used any of our builds. Put on one zero, their energies agreed within 0.13 meV per atom in nine of ten, but about one magnetic run in fifty ended in another state."}, "notes": ["The hull is built from a list of measured and predicted phases of these elements, in the same method. Most of those were relaxed by a learned potential and then loosely by DFT, which in a few left the potential's cell as it was.", "The states at the Fermi level are averaged over about 0.1 eV.", "A label such as Ca1 counts that element's sites, in the structure's order.", "Our list of phases has no other structure of this formula, so none was compared."], "caution": "Some of these results are doubtful; see the notes after them.", "structure": {"cell": {"a": 7.864, "c": 15.659}, "sites": [["Ca", "4c", 0, 0, 0], ["Ca", "16l", 0.1703, 0.6703, 0.1526], ["In", "8h", 0.3719, 0.8719, 0], ["As", "4a", 0, 0, 0.25]], "relaxed_in": "r²SCAN", "before_relaxation": {"source": "a guess, made by putting other elements into a known structure and scaling its cell", "space_group": "I4/mcm", "cell": {"a": 8.095, "c": 14.621}, "sites": [["Ca", "4c", 0, 0, 0], ["Ca", "16l", 0.1727, 0.6727, 0.1369], ["In", "8h", 0.3847, 0.8847, 0], ["As", "4a", 0, 0, 0.25]]}}, "values": {"formation_energy_eV_per_atom": -0.642, "energy_above_hull_meV_per_atom": 127, "cohesive_energy_eV_per_atom": 2.9, "band_gap_eV": 0.0, "states_at_fermi_level_per_eV_per_atom": 0.46, "unenhanced_sommerfeld_coefficient_mJ_per_K2_per_mol_of_atoms": 1.07, "density_g_per_cm3": 3.46, "volume_Å3_per_atom": 30.26, "magnetic_order": "antiferromagnetic", "kind_of_order_is_decided_in_this_method": true, "net_moment_μB_per_formula_unit": 0.0, "dimensions_of_bonding": 3, "is_polar": false, "nearest_neighbours_Å": {"In–In": 2.85, "Ca–In": 3.09, "Ca–As": 3.29}, "neighbours": {"Ca1": "4 In at 3.09 Å, 8 Ca at 3.77 Å and 2 As at 3.91 Å", "Ca2": "3 In (1 at 3.28 and 2 at 3.37 Å), 2 As at 3.29 Å and 10 Ca at 3.53 to 4.13 Å", "In": "1 In at 2.85 Å and 8 Ca (2 at 3.09, 2 at 3.28 and 4 at 3.37 Å)", "As": "10 Ca (8 at 3.29 and 2 at 3.91 Å)"}, "lowest_mixture_of_other_formulas": [{"formula": "Ca2In", "space_group": "Pnma", "share_of_atoms": 0.5, "formation_energy_eV_per_atom": -0.468, "structure_is_from": "the Materials Project"}, {"formula": "Ca5As3", "space_group": "P6_3/mcm", "share_of_atoms": 0.333, "formation_energy_eV_per_atom": -1.312, "structure_is_from": "the Materials Project"}, {"formula": "CaIn", "space_group": "I4/mmm", "share_of_atoms": 0.167, "formation_energy_eV_per_atom": -0.586, "structure_is_from": "the Materials Project"}], "energy_above_that_mixture_meV_per_atom": 127}, "notes_on_the_results": {"notes": ["DFT reaches this structure both by itself and after a learned potential has taken the relaxation's first steps. No distortion of lower symmetry was looked for, except any that an order of spins or orbitals brings, so the crystal may be unstable against one.", "The formation energy is relative to fcc Ca, tetragonal In and black As (not its usual form).", "Only some starts reach its moments, and DFT often gives such a metal moments that the real one lacks, so this one's may not be real."]}, "run_times": {"relaxation_and_ground_state": ["The learned potential PET-MAD, first guess at the structure, which DFT may not use (16 atoms): 15 s on 4 vCPUs (AMD EPYC).", "r²SCAN single point, 16 runs (16 atoms): from 20 s (75 k-points, light settings) to 2.2 min (75 k-points, spin-polarised, light settings) on 4 vCPUs (Intel Xeon), summing to 15 min.", "r²SCAN single point, 13 runs (16 atoms): from 10 s (200 k-points) to 63 s (200 k-points, spin-polarised) on 16 vCPUs, summing to 7.2 min.", "r²SCAN relaxation, 6 runs (16 atoms): from 11 s (75 k-points, 5 steps) to 2.2 min (200 k-points, spin-polarised, 7 steps) on 16 vCPUs, summing to 4.1 min.", "r²SCAN single point with band energies (16 atoms, 200 k-points, bands at 61 k-points, spin-polarised): 89 s on 16 vCPUs (Intel Xeon).", "Together these used 4.4 vCPU-hours."]}}